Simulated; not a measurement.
{"formula": "K3PdRh3O8", "space_group": "R-3m", "property": "orbital make-up of the electronic states", "method": {"name": "r²SCAN, with Löwdin's projections of the states", "program": "our DFT code", "known_error": "In our tests on 61 crystals, our DFT code and VASP agreed within 0.05 eV on a centre and 1 point on a share nine times in ten, but another choice of orbitals often changes a share by 10 to 60% of itself, and typically moves a centre by 0.1 eV, or by 0.3 for an early metal's d and 0.7 for a metal's p."}, "notes": ["Our DFT code projects the states on free atoms' orbitals, made orthogonal by Löwdin's method, and our own script averages over energy, so counts and shares are approximate.", "A shell's centre is the mean energy of the middle 80% of its filled states, over all its element's atoms, and its marks are the means around their 10% and 90% points. Its count includes its share of the bonds, so a formally empty shell has one too.", "What a shell has below the lowest energy that is counted, as in the 2s bands of N, O and F, is left out, so its count can be short.", "Energies are from the valence-band top, and states are counted down to −12 eV, or −17 for K 3p. A shell may have gaps between its marks, so its centre is a mean and needn't be a level. Weight in a distant band can pull a mark far out, and the centre too.", "The shares of the highest filled and the lowest empty state are means over any states that are degenerate with them. Those within 0.3 eV can differ, since a flatter band nearby can outweigh that state.", "The rest of the states lies in shells that aren't named, such as most elements' outer s, or in no orbital, as between the atoms. Most metals' empty p shells aren't projected on, so their neighbours' counts and shares take in part of that weight."], "caution": "The crystal's structure or ground state is in some doubt; see the notes after the results.", "values": {"filled_shells": {"K 3p": {"electrons_per_atom": 5.9, "centre_eV": -13.87, "lower_mark_eV": -14.5, "upper_mark_eV": -13.5}, "Pd 4d": {"electrons_per_atom": 8.0, "centre_eV": -4.41, "lower_mark_eV": -6.7, "upper_mark_eV": -1.9}, "Rh 4d": {"electrons_per_atom": 7.3, "centre_eV": -2.32, "lower_mark_eV": -6.1, "upper_mark_eV": -0.3}, "O 2p": {"electrons_per_atom": 4.9, "centre_eV": -4.25, "lower_mark_eV": -6.4, "upper_mark_eV": -1.4}}, "shares_within_0.3_eV_of_the_valence_band_top_percent": {"Rh 4d": 63, "O 2p": 33, "Pd 4d": 1, "the rest": 3}, "shares_within_0.3_eV_of_the_conduction_band_bottom_percent": {"O 2p": 45, "Pd 4d": 39, "Rh 4d": 8, "the rest": 8}, "shares_of_the_highest_filled_state_percent": {"Rh 4d": 59, "O 2p": 33, "Pd 4d": 2, "the rest": 6}, "shares_of_the_lowest_empty_state_percent": {"O 2p": 41, "Pd 4d": 37, "Rh 4d": 10, "the rest": 12}}, "structure": {"cell": {"a": 6.255, "c": 17.679}, "sites": [["K", "9d", 0.5, 0, 0.5], ["Pd", "3a", 0, 0, 0], ["Rh", "9e", 0.5, 0, 0], ["O", "6c", 0, 0, 0.2765], ["O", "18h", 0.1674, 0.8326, 0.6109]], "relaxed_in": "r²SCAN", "starting_structure": "a calculated one from the Alexandria database"}, "ground_state": {"method": "r²SCAN", "program": "our DFT code", "energy_above_hull_meV_per_atom": 10, "magnetic_order": "none"}, "notes_on_the_results": {"notes": ["The highest energy at which K 3p holds most of the states is −13.42 eV, and the next band begins 6.20 eV above that.", "The remaining notes are on the crystal's structure and ground state.", "In our tests on compounds of Rh, Ir, Pd, Pt or Au with oxygen or a halogen, so narrow a gap in r²SCAN was typically 45 to 65% narrower than HSE06's, which may itself be too wide."]}, "run_times": {"this_property": ["Our DFT code, r²SCAN single point with density of states (15 atoms, 6×6×6 k-mesh, 11×11×11 k-mesh for the density of states): 25 s on 16 vCPUs (Intel Xeon)."]}}